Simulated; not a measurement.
{"formula": "GaAs", "space_group": "F-43m", "property": "relaxed structure and ground state", "method": {"name": "r²SCAN", "program": "ABINIT 10.8.3", "in_general": "The crystal is relaxed with density functional theory in ABINIT, a plane-wave PAW code, using r²SCAN, a meta-GGA functional, with spin. DFT starts from a learned potential's guess (PET-MAD or PET-OMat) where that lies near the starting structure, and from the starting structure too where the guess goes far. A few collinear magnetic orders are tried wherever a moment survives, and the relaxation keeps the starting symmetry unless such an order lowers it. All this is at 0 K, for perfectly ordered crystals, without zero-point energy, spin–orbit coupling, a Hubbard U or long-range dispersion forces. ABINIT's PAW files are the JTH set, which was made with PBE."}, "values": {"volume_Å3_per_atom": 22.73, "density_g_per_cm3": 5.28, "formation_energy_eV_per_atom": -0.454, "band_gap_eV": 0.96, "least_direct_gap_eV": 0.96, "magnetic_order": "none"}, "structure": {"cell": {"a": 5.666}, "sites": [["Ga", "4a", 0, 0, 0], ["As", "4c", 0.25, 0.25, 0.25]], "relaxed_in": "r²SCAN", "starting_structure": "a measured one from the Crystallography Open Database", "before_relaxation": {"space_group": "F-43m", "cell": {"a": 5.654}, "sites": [["Ga", "4a", 0, 0, 0], ["As", "4c", 0.25, 0.25, 0.25]]}}, "measured": ["Measured at an unlisted temperature: a = 5.654 Å (Wyckoff, Crystal Structures, volume 1, 1963; COD 9008845). The relaxed volume is 0.6% larger."], "notes_on_the_results": {"notes": ["Relaxed GaAs: space group F-43m, 2 atoms in the primitive cell, 22.73 Å³ per atom, 5.28 g/cm³", "Neighbours: Ga has 4 As at 2.45 Å [GaAs₄ tetrahedron]. As has 4 Ga at 2.45 Å.", "Formation energy: −0.454 eV per atom, from α-Ga (space group Cmce) and black As (space group Cmce, not its usual form).", "Magnetism: no moments survive from a start with parallel spins.", "Band gap (r²SCAN): 0.96 eV, direct, at Γ."]}, "run_times": {"this_calculation": ["ABINIT, r²SCAN single point, 2 runs (2 atoms): 26 s (432 k-points) and 28 s (5×5×5 k-mesh, spin-polarised, light settings) on 16 vCPUs (AMD EPYC).", "The learned potential PET-OMat, finite-difference Hessian to precondition DFT's relaxation (2 atoms): 9 s on 4 vCPUs (AMD EPYC).", "ABINIT, r²SCAN relaxation (2 atoms, 6×6×6 k-mesh, 3 steps): 60 s on 16 vCPUs (AMD EPYC).", "ABINIT, r²SCAN single point with band energies (2 atoms, 432 k-points, bands at 98 k-points): 36 s on 16 vCPUs (AMD EPYC).", "Together these used 41 vCPU-minutes."]}}